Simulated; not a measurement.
{"formula": "Sr2Au15Sb2", "space_group": "R-3m", "property": "Bader charges", "method": {"name": "r²SCAN, with Bader's analysis of the density", "program": "our DFT code", "known_error": "In our tests on over 100 crystals, our DFT code's and VASP's mean charges of an element differed by 0.01 e in the median, and by about 0.3 e at most, in perchlorates, where our DFT code's match a calculation with all the electrons."}, "notes": ["A Bader charge is not an oxidation state: in a salt it's usually smaller, and in an alloy it also counts how the atoms share the space.", "Our own script averages the atoms' charges, and gives any maximum of the density on a bond between two like atoms of a non-metal or metalloid to those atoms.", "Electrons between the atoms, as in an electride, count as an atom's unless the density has a maximum there.", "The values leave out spin–orbit coupling."], "values": {"mean_charges_e": {"Sr": 1.5, "Au": -0.24, "Sb": 0.3}, "mean_basin_volumes_Å3": {"Sr": 18.4, "Au": 20.6, "Sb": 24.0}}, "structure": {"cell": {"a": 9.901, "c": 13.902}, "sites": [["Sr", "6c", 0, 0, 0.3513], ["Au", "9d", 0.5, 0, 0.5], ["Au", "18f", 0.3343, 0, 0], ["Au", "18h", 0.1628, 0.8372, 0.4996], ["Sb", "6c", 0, 0, 0.1032]], "relaxed_in": "r²SCAN", "starting_structure": "a calculated one from the Alexandria database"}, "ground_state": {"method": "r²SCAN", "program": "our DFT code", "energy_above_hull_meV_per_atom": 39, "magnetic_order": "none"}, "run_times": {"this_property": ["Our DFT code, r²SCAN single point with Bader charges (19 atoms, 256 k-points): 32 s on 16 vCPUs (Intel Xeon)."]}}